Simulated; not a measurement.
{"formula": "C15H9Br3N2O2", "space_group": "P1", "property": "electric field gradients and quadrupole couplings", "method": {"name": "r²SCAN+rVV10", "program": "dft", "known_error": "In our tests on 74 crystals, 83 quadrupole couplings of various elements lay typically 10% from the measured ones, and within 25% four times in five, though small ones can be far off."}, "notes": ["The gradients are for atoms at rest. Vzz is the tensor's principal value of largest size. A coupling is the size of eQVzz/h, for the isotope's tabulated quadrupole moment Q (Stone, IAEA, INDC(NDS)-0833, 2021). A site's number counts its element's sites in the structure's order.", "Our tests had no ²H, and no ¹⁴N in a molecule. Where water or a CH₃, NH₃ or NH₄ group turns, a measured coupling is an average, and can be far smaller.", "The remaining notes are on the crystal's structure and ground state.", "In a crystal of molecules, the gap in r²SCAN+rVV10 was typically 35 to 45% narrower than by G₀W₀ in our tests."], "caution": "Some of these results are doubtful; see the notes after them.", "structure": {"cell": {"a": 8.948, "b": 9.555, "c": 10.557, "alpha": 72.32, "beta": 73.32, "gamma": 63.63}, "sites": [["C", "1a", 0, 0, 0], ["C", "1a", 0.0007, 0.738, 0.0318], ["C", "1a", 0.0202, 0.42, 0.3601], ["C", "1a", 0.0206, 0.0589, 0.342], ["C", "1a", 0.0489, 0.3822, 0.8332], ["C", "1a", 0.0554, 0.6535, 0.3644], ["C", "1a", 0.0833, 0.8827, 0.3652], ["C", "1a", 0.1746, 0.937, 0.9795], ["C", "1a", 0.1783, 0.6717, 0.012], ["C", "1a", 0.1862, 0.324, 0.3819], ["C", "1a", 0.221, 0.5561, 0.3895], ["C", "1a", 0.2647, 0.7729, 0.9836], ["C", "1a", 0.2863, 0.3914, 0.3974], ["C", "1a", 0.2904, 0.8886, 0.5684], ["C", "1a", 0.3218, 0.627, 0.4124], ["C", "1a", 0.3277, 0.8663, 0.4368], ["C", "1a", 0.3862, 0.9409, 0.6108], ["C", "1a", 0.429, 0.4489, 0.9928], ["C", "1a", 0.4479, 0.7082, 0.9491], ["C", "1a", 0.4595, 0.9021, 0.3462], ["C", "1a", 0.5215, 0.9691, 0.5202], ["C", "1a", 0.5234, 0.2735, 0.0078], ["C", "1a", 0.562, 0.9528, 0.3851], ["C", "1a", 0.7018, 0.4757, 0.915], ["C", "1a", 0.7749, 0.464, 0.7811], ["C", "1a", 0.8053, 0.4357, 0.0078], ["C", "1a", 0.9139, 0.9002, 0.0244], ["C", "1a", 0.9487, 0.4172, 0.74], ["C", "1a", 0.9546, 0.5828, 0.3513], ["C", "1a", 0.982, 0.3886, 0.9701], ["H", "1a", 0.0081, 0.0963, 0.4339], ["H", "1a", 0.1086, 0.1023, 0.2624], ["H", "1a", 0.1573, 0.4046, 0.0391], ["H", "1a", 0.2358, 0.1967, 0.3872], ["H", "1a", 0.245, 0.0117, 0.9582], ["H", "1a", 0.3585, 0.9571, 0.7133], ["H", "1a", 0.4142, 0.3201, 0.417], ["H", "1a", 0.4343, 0.2163, 0.0343], ["H", "1a", 0.5982, 0.2277, 0.0882], ["H", "1a", 0.6102, 0.2424, 0.9146], ["H", "1a", 0.8034, 0.9243, 0.323], ["H", "1a", 0.7771, 0.9501, 0.0398], ["H", "1a", 0.8266, 0.6566, 0.3327], ["H", "1a", 0.8976, 0.1129, 0.3115], ["H", "1a", 0.9291, 0.1267, 0.9962], ["H", "1a", 0.9329, 0.6611, 0.053], ["H", "1a", 0.9416, 0.3673, 0.3481], ["H", "1a", 1.0062, 0.4072, 0.6362], ["O", "1a", 0.0756, 0.3471, 0.0638], ["O", "1a", 0.4635, 0.5551, 0.4411], ["O", "1a", 0.5375, 0.7841, 0.9154], ["O", "1a", 0.6859, 0.9866, 0.2941], ["N", "1a", 0.241, 0.7943, 0.4001], ["N", "1a", 0.2643, 0.5093, 0.0188], ["N", "1a", 0.5218, 0.5418, 0.9545], ["N", "1a", 0.9917, 0.8172, 0.3499], ["Br", "1a", 0.1086, 0.8435, 0.69], ["Br", "1a", 0.2854, 0.3156, 0.7715], ["Br", "1a", 0.5011, 0.8785, 0.1672], ["Br", "1a", 0.6392, 0.5083, 0.6546], ["Br", "1a", 0.6564, 0.0328, 0.581], ["Br", "1a", 0.7024, 0.4466, 0.1893]], "relaxed_in": "r²SCAN+rVV10", "starting_structure": "a measured one from the Crystallography Open Database"}, "values": {"sites": {"C1": {"Vzz_1e21_V_per_m2": 2.92, "asymmetry": 0.1}, "C2": {"Vzz_1e21_V_per_m2": 2.66, "asymmetry": 0.29}, "C3": {"Vzz_1e21_V_per_m2": 3.64, "asymmetry": 0.04}, "C4": {"Vzz_1e21_V_per_m2": 1.22, "asymmetry": 0.62}, "C5": {"Vzz_1e21_V_per_m2": -2.83, "asymmetry": 0.95}, "C6": {"Vzz_1e21_V_per_m2": -2.71, "asymmetry": 0.79}, "C7": {"Vzz_1e21_V_per_m2": -3.17, "asymmetry": 0.72}, "C8": {"Vzz_1e21_V_per_m2": 3.33, "asymmetry": 0.22}, "C9": {"Vzz_1e21_V_per_m2": -2.7, "asymmetry": 0.8}, "C10": {"Vzz_1e21_V_per_m2": 2.91, "asymmetry": 0.09}, "C11": {"Vzz_1e21_V_per_m2": 1.76, "asymmetry": 0.58}, "C12": {"Vzz_1e21_V_per_m2": 1.74, "asymmetry": 0.56}, "C13": {"Vzz_1e21_V_per_m2": 3.41, "asymmetry": 0.21}, "C14": {"Vzz_1e21_V_per_m2": -2.76, "asymmetry": 0.95}, "C15": {"Vzz_1e21_V_per_m2": -3.16, "asymmetry": 0.89}, "C16": {"Vzz_1e21_V_per_m2": 2.05, "asymmetry": 0.74}, "C17": {"Vzz_1e21_V_per_m2": 2.17, "asymmetry": 0.4}, "C18": {"Vzz_1e21_V_per_m2": -3.14, "asymmetry": 0.73}, "C19": {"Vzz_1e21_V_per_m2": -3.15, "asymmetry": 0.88}, "C20": {"Vzz_1e21_V_per_m2": -2.53, "asymmetry": 0.97}, "C21": {"Vzz_1e21_V_per_m2": -2.84, "asymmetry": 0.98}, "C22": {"Vzz_1e21_V_per_m2": 1.23, "asymmetry": 0.55}, "C23": {"Vzz_1e21_V_per_m2": -2.07, "asymmetry": 0.24}, "C24": {"Vzz_1e21_V_per_m2": 2.05, "asymmetry": 0.72}, "C25": {"Vzz_1e21_V_per_m2": -2.7, "asymmetry": 0.74}, "C26": {"Vzz_1e21_V_per_m2": 2.64, "asymmetry": 0.93}, "C27": {"Vzz_1e21_V_per_m2": 3.73, "asymmetry": 0.06}, "C28": {"Vzz_1e21_V_per_m2": 2.16, "asymmetry": 0.32}, "C29": {"Vzz_1e21_V_per_m2": 2.67, "asymmetry": 0.28}, "C30": {"Vzz_1e21_V_per_m2": -2.05, "asymmetry": 0.25}, "H1": {"Vzz_1e21_V_per_m2": 2.77, "asymmetry": 0.04, "isotope": "2H", "quadrupole_coupling_size_MHz": 0.191, "highest_NQR_line_MHz": 0.146}, "H2": {"Vzz_1e21_V_per_m2": 2.7, "asymmetry": 0.03, "isotope": "2H", "quadrupole_coupling_size_MHz": 0.187, "highest_NQR_line_MHz": 0.142}, "H3": {"Vzz_1e21_V_per_m2": 1.86, "asymmetry": 0.21, "isotope": "2H", "quadrupole_coupling_size_MHz": 0.128, "highest_NQR_line_MHz": 0.103}, "H4": {"Vzz_1e21_V_per_m2": 2.91, "asymmetry": 0.07, "isotope": "2H", "quadrupole_coupling_size_MHz": 0.201, "highest_NQR_line_MHz": 0.154}, "H5": {"Vzz_1e21_V_per_m2": 2.83, "asymmetry": 0.04, "isotope": "2H", "quadrupole_coupling_size_MHz": 0.195, "highest_NQR_line_MHz": 0.149}, "H6": {"Vzz_1e21_V_per_m2": 2.85, "asymmetry": 0.08, "isotope": "2H", "quadrupole_coupling_size_MHz": 0.197, "highest_NQR_line_MHz": 0.152}, "H7": {"Vzz_1e21_V_per_m2": 2.84, "asymmetry": 0.05, "isotope": "2H", "quadrupole_coupling_size_MHz": 0.196, "highest_NQR_line_MHz": 0.149}, "H8": {"Vzz_1e21_V_per_m2": 2.8, "asymmetry": 0.05, "isotope": "2H", "quadrupole_coupling_size_MHz": 0.194, "highest_NQR_line_MHz": 0.148}, "H9": {"Vzz_1e21_V_per_m2": 2.69, "asymmetry": 0.03, "isotope": "2H", "quadrupole_coupling_size_MHz": 0.186, "highest_NQR_line_MHz": 0.141}, "H10": {"Vzz_1e21_V_per_m2": 2.77, "asymmetry": 0.04, "isotope": "2H", "quadrupole_coupling_size_MHz": 0.192, "highest_NQR_line_MHz": 0.146}, "H11": {"Vzz_1e21_V_per_m2": 1.8, "asymmetry": 0.23, "isotope": "2H", "quadrupole_coupling_size_MHz": 0.124, "highest_NQR_line_MHz": 0.1}, "H12": {"Vzz_1e21_V_per_m2": 2.88, "asymmetry": 0.06, "isotope": "2H", "quadrupole_coupling_size_MHz": 0.199, "highest_NQR_line_MHz": 0.152}, "H13": {"Vzz_1e21_V_per_m2": 2.87, "asymmetry": 0.07, "isotope": "2H", "quadrupole_coupling_size_MHz": 0.198, "highest_NQR_line_MHz": 0.152}, "H14": {"Vzz_1e21_V_per_m2": 2.79, "asymmetry": 0.05, "isotope": "2H", "quadrupole_coupling_size_MHz": 0.193, "highest_NQR_line_MHz": 0.147}, "H15": {"Vzz_1e21_V_per_m2": 2.9, "asymmetry": 0.06, "isotope": "2H", "quadrupole_coupling_size_MHz": 0.2, "highest_NQR_line_MHz": 0.153}, "H16": {"Vzz_1e21_V_per_m2": 2.87, "asymmetry": 0.07, "isotope": "2H", "quadrupole_coupling_size_MHz": 0.198, "highest_NQR_line_MHz": 0.152}, "H17": {"Vzz_1e21_V_per_m2": 2.89, "asymmetry": 0.06, "isotope": "2H", "quadrupole_coupling_size_MHz": 0.2, "highest_NQR_line_MHz": 0.153}, "H18": {"Vzz_1e21_V_per_m2": 2.85, "asymmetry": 0.08, "isotope": "2H", "quadrupole_coupling_size_MHz": 0.197, "highest_NQR_line_MHz": 0.151}, "O1": {"Vzz_1e21_V_per_m2": 15.8, "asymmetry": 0.84, "isotope": "17O", "quadrupole_coupling_size_MHz": 9.76, "highest_NQR_line_MHz": 2.65}, "O2": {"Vzz_1e21_V_per_m2": -14.9, "asymmetry": 0.17, "isotope": "17O", "quadrupole_coupling_size_MHz": 9.22, "highest_NQR_line_MHz": 2.75}, "O3": {"Vzz_1e21_V_per_m2": -14.9, "asymmetry": 0.14, "isotope": "17O", "quadrupole_coupling_size_MHz": 9.25, "highest_NQR_line_MHz": 2.77}, "O4": {"Vzz_1e21_V_per_m2": 15.8, "asymmetry": 0.88, "isotope": "17O", "quadrupole_coupling_size_MHz": 9.75, "highest_NQR_line_MHz": 2.63}, "N1": {"Vzz_1e21_V_per_m2": -7.41, "asymmetry": 0.2, "isotope": "14N", "quadrupole_coupling_size_MHz": 3.66, "highest_NQR_line_MHz": 2.93}, "N2": {"Vzz_1e21_V_per_m2": -6.1, "asymmetry": 0.45, "isotope": "14N", "quadrupole_coupling_size_MHz": 3.02, "highest_NQR_line_MHz": 2.6}, "N3": {"Vzz_1e21_V_per_m2": -7.3, "asymmetry": 0.2, "isotope": "14N", "quadrupole_coupling_size_MHz": 3.61, "highest_NQR_line_MHz": 2.89}, "N4": {"Vzz_1e21_V_per_m2": -6.08, "asymmetry": 0.44, "isotope": "14N", "quadrupole_coupling_size_MHz": 3.0, "highest_NQR_line_MHz": 2.58}, "Br1": {"Vzz_1e21_V_per_m2": 78.7, "asymmetry": 0.13, "Vzz_axis": "towards a neighbouring C", "isotope": "79Br", "quadrupole_coupling_size_MHz": 588, "highest_NQR_line_MHz": 295}, "Br2": {"Vzz_1e21_V_per_m2": 77.8, "asymmetry": 0.12, "Vzz_axis": "towards a neighbouring C", "isotope": "79Br", "quadrupole_coupling_size_MHz": 580, "highest_NQR_line_MHz": 291}, "Br3": {"Vzz_1e21_V_per_m2": 80.0, "asymmetry": 0.14, "Vzz_axis": "towards a neighbouring C", "isotope": "79Br", "quadrupole_coupling_size_MHz": 597, "highest_NQR_line_MHz": 299}, "Br4": {"Vzz_1e21_V_per_m2": 79.8, "asymmetry": 0.11, "Vzz_axis": "towards a neighbouring C", "isotope": "79Br", "quadrupole_coupling_size_MHz": 596, "highest_NQR_line_MHz": 298}, "Br5": {"Vzz_1e21_V_per_m2": 78.1, "asymmetry": 0.13, "Vzz_axis": "towards a neighbouring C", "isotope": "79Br", "quadrupole_coupling_size_MHz": 583, "highest_NQR_line_MHz": 292}, "Br6": {"Vzz_1e21_V_per_m2": 79.7, "asymmetry": 0.13, "Vzz_axis": "towards a neighbouring C", "isotope": "79Br", "quadrupole_coupling_size_MHz": 595, "highest_NQR_line_MHz": 298}}}, "ground_state": {"method": "r²SCAN+rVV10", "program": "dft", "energy_above_hull_meV_per_atom": 297, "magnetic_order": "none"}, "notes_on_the_results": {"notes": ["By Löwdin's projections, Br3's p orbital along the axis of Vzz holds 1.15 electrons, and the two across it 1.93 each on average; Br4's p orbital along the axis of Vzz holds 1.15 electrons, and the two across it 1.94 each on average; Br6's p orbital along the axis of Vzz holds 1.16 electrons, and the two across it 1.93 each on average. These counts move charge from anions to cations, so they compare only between sites with like neighbours, and to about 0.03 electron. In our tests such counts followed large changes of a gradient, but not always those of about 10%.", "Where the asymmetry is near 1, Vzz's sign and axis say little."]}, "run_times": {"this_property": ["r²SCAN+rVV10 single point with electric field gradients (62 atoms, 60 k-points): 34 s on 16 vCPUs (AMD EPYC).", "r²SCAN+rVV10 single point (62 atoms, 60 k-points): 1.9 min on 16 vCPUs (Intel Xeon).", "Together these used 39 vCPU-minutes."]}}